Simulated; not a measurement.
{"formula": "C14H12CdN8S2", "space_group": "P-1", "property": "effective masses", "method": {"name": "r²SCAN+rVV10 without spin–orbit coupling or phonons, as the bare bands' conductivity masses, averaged over each edge's carriers at 300 K", "program": "The DFT code and BoltzTraP2 26.3.1"}, "notes": ["A carrier's mass is the harmonic mean over directions.", "The distance to the next band is the least at one k-point, among the states within 0.1 eV of the edge.", "A density-of-states mass gives the effective density of states at 300 K, and can lie under the conductivity mass where a band isn't parabolic.", "Values are capped at 50 mₑ. A heavier mass is only rough, and the interpolation's noise can make it far too light.", "Coordinates of k are in the reciprocal axes of the conventional cell.", "The remaining notes are on the crystal's structure and ground state.", "The gap in r²SCAN+rVV10 is typically 20 to 30% too narrow, by our tests."], "caution": "Some of these results are doubtful; see the notes after them.", "structure": {"cell": {"a": 5.959, "b": 7.328, "c": 10.306, "alpha": 70.77, "beta": 81.74, "gamma": 84.43}, "sites": [["Cd", "1a", 0, 0, 0], ["C", "2i", 0.1018, 0.2002, 0.3646], ["C", "2i", 0.1175, 0.1133, 0.2612], ["C", "2i", 0.2196, 0.7328, 0.8048], ["C", "2i", 0.2319, 0.6452, 0.703], ["C", "2i", 0.2733, 0.2885, 0.5461], ["C", "2i", 0.2771, 0.162, 0.4589], ["C", "2i", 0.5009, 0.2249, 0.8837], ["N", "2i", 0.0433, 0.8532, 0.8223], ["N", "2i", 0.0735, 0.6778, 0.6187], ["N", "2i", 0.319, 0.1648, 0.9096], ["N", "2i", 0.4196, 0.0179, 0.4554], ["H", "2i", 0.1236, 0.2634, 0.6236], ["H", "2i", 0.2607, 0.016, 0.2471], ["H", "2i", 0.252, 0.4403, 0.4834], ["H", "2i", 0.35, 0.7057, 0.8732], ["H", "2i", 0.375, 0.5472, 0.6893], ["H", "2i", 0.4258, 0.2608, 0.5976], ["S", "2i", 0.2485, 0.6853, 0.1584]], "relaxed_in": "r²SCAN+rVV10", "starting_structure": "a measured one from the Crystallography Open Database"}, "values": {"electron_mass_mₑ": 7.1, "electron_masses_by_direction_mₑ": {"at 22° from [1−10]": 3.3, "at 10° from [110]": 9.2, "normal to the ab plane": "over 50"}, "electron_mass_within_layers_mₑ": 7.2, "electron_density_of_states_mass_mₑ": 8.1, "effective_density_of_conduction_states_at_300_K_per_cm3": 5.8e+20, "conduction_bottom_at": "near k = (0.42, 0.44, 0.2)", "distance_to_the_next_conduction_band_eV": 0.69, "hole_mass_mₑ": 49, "hole_masses_by_direction_mₑ": {"at 4° from a": 19, "at 19° from b": "over 50", "at 18° from the normal to the ab plane": "over 50"}, "hole_mass_within_layers_mₑ": 35, "hole_density_of_states_mass_mₑ": 15, "effective_density_of_valence_states_at_300_K_per_cm3": 1.5e+21, "valence_top_at": "zone-boundary point k = (0.5, 0.5, 0.5)", "distance_to_the_next_valence_band_eV": 0.13}, "ground_state": {"method": "r²SCAN+rVV10", "program": "dft", "energy_above_hull_meV_per_atom": 273, "magnetic_order": "none"}, "notes_on_the_results": {"notes": ["The conduction band comes within 0.02 eV of its bottom at the zone-boundary point k = (0.5, 0.5, 0.5) too.", "Electrons, whose edge lies at a point near k = (0.42, 0.44, 0.2): 3.29 mₑ at 22° from [1−10], 9.15 at 10° from [110] and 83 normal to the ab plane, with a harmonic mean of 7.06. Within the layers the mass runs from 3.98 mₑ at 3° from the normal to the bc plane to 40.4 at 2° from c, with a harmonic mean of 7.25. Their band comes within 0.02 eV of that edge at the zone-boundary point k = (0.5, 0.5, 0.5), where the gap counts as direct. Their density-of-states mass, with all bands and valleys, is 8.07 mₑ. At the edge's own wavevector, the next band lies 0.78 eV higher. Among the states within 0.1 eV of the edge, that vertical distance falls to about 0.69 eV.", "Holes, whose edge lies at the zone-boundary point k = (0.5, 0.5, 0.5): 18.9 mₑ at 4° from a, 160 at 19° from b and 360 at 18° from the normal to the ab plane, with a harmonic mean of 48.6. Within the layers the mass runs from 19.0 mₑ along a to 250 at 9° from c, with a harmonic mean of 35.3, or 27.5 with the heavier counted as 50. Their density-of-states mass, with all bands and valleys, is 15.0 mₑ. At the edge's own wavevector, the next band lies 0.52 eV lower. Among the states within 0.1 eV of the edge, that vertical distance falls to about 0.13 eV.", "HSE06 puts the conduction bottom at zone-boundary point k = (0.5, 0.5, 0), so the electrons' masses may differ from these.", "HSE06 puts the valence top at zone-boundary point k = (0, 0.5, 0.5), so the holes' masses may differ from these.", "The remaining notes are on the crystal's structure and ground state.", "Its volume ends 5% smaller than in the measured structure from which it began. The calculation leaves out thermal and zero-point expansion."], "on_the_method": {"known_error": "We have no test on bands as narrow as its electrons' and holes', whose masses depend strongly on the functional, and whose real carriers often hop as small polarons."}}, "run_times": {"this_property": ["r²SCAN+rVV10 single point with band energies, 5 runs (37 atoms, 24 k-points): from 8 s (bands at 1 k-point) to 31 s (bands at 320 k-points) on 16 vCPUs (AMD EPYC), summing to 96 s.", "BoltzTraP2, band interpolation and Boltzmann transport (37 atoms, 5 bands, 342 irreducible k-points): 4 s on 4 vCPUs (AMD EPYC).", "Together these used 26 vCPU-minutes."]}}